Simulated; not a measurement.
{"formula": "VMo3P2", "space_group": "Immm", "property": "optical response and colour of a metal", "method": {"name": "r²SCAN", "program": "dft", "known_error": "In our tests on 21 metals, its reflectance near 633 nm missed the measured one by 4 percentage points in the median, but by 19 to 28 in copper, TiN and AuAl₂, and in an earlier test by 38 in VN."}, "notes": ["The spectrum is that of independent particles, without local fields or spin–orbit coupling. The free electrons' damping isn't calculated, but taken as 0.1 eV. The transitions between bands are smeared by 0.1 eV, and their lifetimes, which would smooth peaks and dips, are left out.", "A reflectance is a flat surface's at normal incidence, and the colour is that of its mirror reflection in daylight. They and ε are means over polarisations. The film is free-standing and has that mean ε, and the sunlight is AM1.5G. The sphere is far smaller than the wavelength, and a value for a range is a mean over photon energy.", "The lowest plasmon is taken as the first energy at which ε₁ rises through zero with an ε₂ under 2, or under 5 if that zero is sharp. The strongest peak of energy loss can lie far higher. Over 8 eV ε₁ often grazes zero, so the plasmon can be many eV wide, and another zero could have counted. Its energy hasn't been tested against measurement."], "values": {"unscreened_plasma_energy_of_free_electrons_eV": 4.35, "least_unscreened_plasma_energy_over_polarisations_eV": 4.17, "polarisation_of_plasmon_and_onset": "none, as they are those of the mean ε", "lowest_plasmon_eV": 22.89, "interband_onset_eV": null, "reflectance_percent": {"450 nm": 55, "550 nm": 57, "633 nm": 58, "650 nm": 59}, "permittivity_at_633_nm": {"ε1": 3.0, "ε2": 30}, "interband_ε2": {"0.5 eV": 68, "0.75 eV": 39, "1 eV": 37, "1.25 eV": 36, "1.5 eV": 36, "2 eV": 29, "3 eV": 22, "5 eV": 12}, "colour_CIELAB": {"L*": 80, "a*": 0, "b*": 2, "C*": 2}, "sunlight_absorbed_by_an_opaque_piece_percent": 40, "daylight_through_a_10_nm_film_percent": 15, "width_of_hyperbolic_range_eV": 0.0, "absorption_of_a_small_sphere_in_water_um2_per_um3": {"400 to 700 nm": 10, "700 to 1350 nm": 3.6}, "mean_interband_ε2_from_800_to_2500_nm": 40}, "structure": {"cell": {"a": 3.147, "b": 4.02, "c": 13.001}, "sites": [["V", "2a", 0, 0, 0], ["Mo", "2c", 0.5, 0.5, 0], ["Mo", "4j", 0.5, 0, 0.3207], ["P", "4j", 0.5, 0, 0.1404]], "relaxed_in": "r²SCAN", "starting_structure": "a calculated one from the Alexandria database"}, "ground_state": {"method": "r²SCAN", "program": "dft", "energy_above_hull_meV_per_atom": 76, "magnetic_order": "none"}, "notes_on_the_results": {"notes": ["The free electrons' plasma energy is 4.35 eV (4.3 along a, 4.2 along b and 4.6 along c). The mean ε₁ first rises through zero at 0.87 eV, but with an ε₂ of 41 that is too damped to count as a plasmon. The lowest zero that is sharp, or has little loss, is the plasmon at 22.89 eV.", "The mean ε₂ of the transitions between bands is already over 1 at 0.3 eV, the lowest energy that is looked at, so no onset is given. A clear window, in which it stays under 1 just above the plasmon, is looked for only where the plasmon lies under 5 eV.", "The absorption of a small sphere of it in water has no strong, clear peak between 0.5 and 5 eV, but rises to 41 μm² per μm³ by 5 eV. The sphere's plasmon needs ε₁ near −3.5 and a small ε₂.", "From 2.46 eV to 4.32 eV, ε₁ is negative for one polarisation and positive for another, and that is the widest of several such stretches. But to count as hyperbolic it has to be larger in size than ε₂ in both, and no such range is 0.05 eV wide. Within that stretch it comes nearest at 3.68 eV, where ε is −4.8 + 16i along a, 8.3 + 17i along b and −3.9 + 15i along c."]}, "run_times": {"this_property": ["r²SCAN single point with independent-particle optics (6 atoms, 784 k-points, 392-point k-mesh for the optics, 81 bands, k·p interpolation between the k-points): 74 s on 4 vCPUs (Intel Xeon)."]}}